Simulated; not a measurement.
{"formula": "Sc2TiSnN", "space_group": "P4/mmm", "property": "plasma frequency and Fermi velocity", "method": {"name": "r²SCAN", "program": "The DFT code and BoltzTraP2 26.3.1", "known_error": "In our tests on 28 metals, its plasma frequencies missed the measured ones by 13% in the median and were mostly too high, most of all in the magnets Fe and FeSn, at 1.7 and 2.6 times the measured."}, "notes": ["BoltzTraP2 interpolated the bands from 5566 irreducible k-points. The sums over the Fermi surface are at 300 K, without spin–orbit coupling. The plasma frequency is Drude's, unscreened. All electrons are taken to have one mean free path λ, which isn't calculated. Correlations that make electrons heavier are left out.", "These are the figures of the magnetic order that is given, and can change much with that order.", "The remaining notes are on the crystal's structure and ground state.", "r²SCAN can give a metal moments that are too large, or that the real one lacks, and can choose the wrong order."], "values": {"plasma_frequency_eV": 2.04, "rms_fermi_velocity_1e5_m_per_s": 2.51, "resistivity_times_mean_free_path_1e-16_ohm_m2": 34.1, "lowest_plasma_frequency_eV": 1.94, "highest_plasma_frequency_eV": 2.23, "resistivity_times_mean_free_path_along_best_axis_1e-16_ohm_m2": 30.1, "resistivity_times_mean_free_path_along_worst_axis_1e-16_ohm_m2": 36.5}, "structure": {"cell": {"a": 4.509, "c": 4.122}, "sites": [["Sc", "2e", 0, 0.5, 0.5], ["Ti", "1a", 0, 0, 0], ["Sn", "1c", 0.5, 0.5, 0], ["N", "1b", 0, 0, 0.5]], "relaxed_in": "r²SCAN", "starting_structure": "a calculated one from the Alexandria database"}, "ground_state": {"method": "r²SCAN", "program": "dft", "energy_above_hull_meV_per_atom": 63, "magnetic_order": "antiferromagnetic"}, "notes_on_the_results": {"notes": ["The plasma frequency is 1.94 eV in the ab plane and 2.23 along c, with a root mean square of 2.04. On their own k-mesh, these sums have 0.42 states per eV and atom at the Fermi level.", "The resistivity times λ is 36.5 × 10⁻¹⁶ Ω m² in the ab plane and 30.1 along c, with a harmonic mean of 34.1."]}, "run_times": {"this_property": ["r²SCAN single point with band energies, 16 runs (10 atoms, 8×8×8 k-mesh, spin-polarised): from 14 s (bands at 50 k-points) to 49 s (bands at 1,113 k-points) on 16 vCPUs (AMD EPYC), summing to 8.8 min.", "BoltzTraP2, band interpolation and Boltzmann transport, 5 runs (10 atoms): from 7 s (10 bands, 50 irreducible k-points) to 51 s (12 bands, 1,992 irreducible k-points) on 4 vCPUs (AMD EPYC), summing to 85 s.", "BoltzTraP2, band interpolation and Boltzmann transport (10 atoms, 12 bands, 5,566 irreducible k-points): 3.3 min on 32 vCPUs (AMD EPYC).", "Together these used 4.2 vCPU-hours."]}}